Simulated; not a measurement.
{"formula": "C4H14N2O10Te2V2", "space_group": "P-1", "property": "large polarons", "method": {"name": "r²SCAN+U+rVV10 (U = 1 eV on V), by Fröhlich's model and Feynman's solution of it, from the band masses, the Born charges and the vibrations at Γ, with the response to a field in r²SCAN+U (U = 1 eV on V)", "program": "dft", "known_error": "In our tests on six simple semiconductors and halides, the electrons' coupling lay within 20% of the value that follows from measurements in five (listed by Devreese, arXiv:cond-mat/0004497) and was half of it in CuCl (whose measured phonon we took from memory), and holes, edges of d or f bands and compounds of Pb, Bi or Po weren't tested."}, "notes": ["Spin–orbit coupling is left out. Where an edge is made of the levels of Te, other than s levels, it can change that carrier's mass severalfold, and the other values change with the mass.", "Masses are in electron masses, at the polar phonons' energy from each band edge, and α is the Fröhlich coupling. The model leaves out short-range forces, which can trap a carrier whatever its α.", "Here k is in the reciprocal vectors of the cell that is given.", "The remaining notes are on the crystal's structure and ground state.", "In our tests on oxides, the gap in r²SCAN with a U missed measured ones by 0.5 eV on average, and was about as often too wide as too narrow."], "values": {"electron_frohlich_coupling": 7.21, "electron_polaron_binding_meV": null, "electron_polaron_mass_m_e": null, "hole_frohlich_coupling": 6.56, "hole_polaron_binding_meV": null, "hole_polaron_mass_m_e": null, "mean_longitudinal_polar_phonon_meV": 56}, "structure": {"cell": {"a": 5.602, "b": 6.364, "c": 9.428, "alpha": 84.09, "beta": 84.74, "gamma": 80.18}, "sites": [["N", "2i", 0.2008, 0.1706, 0.1644], ["H", "2i", 0.1192, 0.1401, 0.0764], ["H", "2i", 0.0819, 0.286, 0.2183], ["H", "2i", 0.2311, 0.0328, 0.2316], ["H", "2i", 0.2372, 0.4906, 0.9735], ["H", "2i", 0.3305, 0.5858, 0.1255], ["H", "2i", 0.4601, 0.7614, 0.7945], ["H", "2i", 0.4691, 0.8628, 0.9601], ["V", "2i", 0.1738, 0.2556, 0.7139], ["C", "2i", 0.3861, 0.4736, 0.0435], ["C", "2i", 0.4323, 0.2479, 0.114], ["O", "2i", 0.0319, 0.8283, 0.3905], ["O", "2i", 0.1218, 0.1526, 0.877], ["O", "2i", 0.1414, 0.5246, 0.7102], ["O", "2i", 0.3433, 0.4543, 0.4263], ["O", "2i", 0.4845, 0.1515, 0.6556], ["Te", "2i", 0.3226, 0.7194, 0.5063]], "relaxed_in": "r²SCAN+U+rVV10 (U = 1 eV on V)", "starting_structure": "a measured one from the Crystallography Open Database"}, "ground_state": {"method": "r²SCAN+U+rVV10", "program": "dft", "energy_above_hull_meV_per_atom": 170, "magnetic_order": "none"}, "notes_on_the_results": {"notes": ["ε∞ is 3.47 and ε₀ is 9.54, and 1/ε∞ − 1/ε₀, as a mean over directions, is 0.178. The longitudinal polar modes that screen most lie between 21 and 119 meV. One mean stands for them only roughly.", "Electrons, at a point near k = (0.41, 0.53, 0.07): the conductivity mass is 5.3, and α uses ⟨√m⟩² = 5.9. Summed over the polar modes, α is 7.21, and with a mean phonon of 55 meV the length √(ħ/2mω) is 3.4 Å. The polaron is bound by 464 meV, and its mass is 120. With the band's anisotropy, the coupling adds to the polaron's mass, to first order, as α = 8.67 would in a round band. By direction and band, the masses run from about 2.4 to 15 or more, so one mass stands for them only roughly. The polaron's binding and mass count as no value, since so strongly coupled a carrier may well trap itself and hop, which a large polaron's model doesn't describe. Many carriers would lie further from the edge than the band was followed, so the conductivity mass and the polaron's mass are rough.", "Holes, at a point near k = (0.4, 0.03, 0.18): the conductivity mass is 4.2, and α uses ⟨√m⟩² = 4.7. Summed over the polar modes, α is 6.56, and with a mean phonon of 54 meV the length √(ħ/2mω) is 3.9 Å. The polaron is bound by 407 meV, and its mass is 79. With the band's anisotropy, the coupling adds to the polaron's mass, to first order, as α = 8.31 would in a round band. By direction and band, the masses run from about 2.2 to 36 or more, so one mass stands for them only roughly. The polaron's binding and mass count as no value, since so strongly coupled a carrier may well trap itself and hop, which a large polaron's model doesn't describe.", "Each band within 0.12 eV of an edge is calculated out to 0.4 Å⁻¹ from it, and interpolated smoothly between the calculated directions. The conductivity mass is from the carriers' mean squared speed in those bands, by Boltzmann's weights. Their kT is set to two fifths of the phonons' energy, so that a parabolic band's current would be carried at that energy.", "For the coupling and the range of masses, a band is taken as a parabola in each direction, which understates α and the polaron's mass where it flattens further out. Where it doesn't reach the phonons' energy, the parabola is fitted where it comes nearest to that, and is rough. In the coupling, a split-off band counts by its Boltzmann factor at 300 K, or is left out if it's over 0.04 eV away and flat in some direction. A polaron's mass is the conductivity mass times the factor that Feynman's whole solution gives for the ellipsoid that best fits its band."]}, "run_times": {"this_property": ["r²SCAN+U+rVV10 finite-difference Γ-point phonons with their ground state (34 atoms, 32 k-points): 13 min on 16 vCPUs (Intel Xeon).", "r²SCAN+U DFPT permittivity and Born charges with their ground state (34 atoms, 32 k-points, further k-points of its own for the field's response): 76 s on 16 vCPUs (Intel Xeon).", "r²SCAN+U+rVV10 single point with band energies, 4 runs (34 atoms, 120 k-points): from 18 s (bands at 1 k-point) to 87 s (bands at 393 k-points) on 16 vCPUs (Intel Xeon), summing to 2.9 min.", "Together these used 4.5 vCPU-hours."]}}